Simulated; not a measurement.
{"formula": "Sr2IrZn3Sn4", "space_group": "P-4m2", "property": "electric field gradients and quadrupole couplings", "method": {"name": "r²SCAN", "program": "dft", "known_error": "These runs use's own PAW data, which differ from the ground state's."}, "notes": ["The gradients are for atoms at rest. Vzz is the tensor's principal value of largest size. A coupling is the size of eQVzz/h, for the isotope's tabulated quadrupole moment Q (Stone, IAEA, INDC(NDS)-0833, 2021). A site's number counts its element's sites in the structure's order.", "Spin–orbit coupling is left out, which can move the gradients at and beside Ir and Sn. In our tests it moved some heavy elements' by next to nothing, and Bi's in Bi₂Se₃ by over half."], "caution": "Some of these results are doubtful; see the notes after them.", "values": {"sites": {"Sr": {"Vzz_1e21_V_per_m2": -1.39, "asymmetry": 0.52, "isotope": "87Sr", "quadrupole_coupling_size_MHz": 10.3, "highest_NQR_line_MHz": 1.67}, "Ir": {"Vzz_1e21_V_per_m2": -5.29, "asymmetry": 0.0, "Vzz_axis": "along c", "isotope": "191Ir", "quadrupole_coupling_size_MHz": 104, "highest_NQR_line_MHz": 52.2}, "Zn1": {"Vzz_1e21_V_per_m2": -1.34, "asymmetry": 0.0, "isotope": "67Zn", "quadrupole_coupling_size_MHz": 3.94, "highest_NQR_line_MHz": 1.18}, "Zn2": {"Vzz_1e21_V_per_m2": -1.87, "asymmetry": 0.15, "isotope": "67Zn", "quadrupole_coupling_size_MHz": 5.51, "highest_NQR_line_MHz": 1.65}, "Sn1": {"Vzz_1e21_V_per_m2": -16.8, "asymmetry": 0.0}, "Sn2": {"Vzz_1e21_V_per_m2": -15.6, "asymmetry": 0.0}, "Sn3": {"Vzz_1e21_V_per_m2": -8.04, "asymmetry": 0.23}}}, "structure": {"cell": {"a": 4.616, "c": 11.133}, "sites": [["Sr", "2g", 0, 0.5, 0.2374], ["Ir", "1a", 0, 0, 0], ["Zn", "1b", 0.5, 0.5, 0], ["Zn", "2g", 0, 0.5, 0.6395], ["Sn", "1c", 0.5, 0.5, 0.5], ["Sn", "1d", 0, 0, 0.5], ["Sn", "2g", 0, 0.5, 0.8773]], "relaxed_in": "r²SCAN", "starting_structure": "a calculated one from the Alexandria database"}, "ground_state": {"method": "r²SCAN", "program": "dft", "energy_above_hull_meV_per_atom": 110, "magnetic_order": "none"}, "notes_on_the_results": {"notes": ["At Ir, a coarser mesh of k-points changes the gradient by 6%.", "By Löwdin's projections in the DFT code, Ir's d orbitals hold 8.31 electrons, and dxy + dx²−y² − (dxz + dyz)/2 − dz² is +0.02, with z along the axis of Vzz. These counts move charge from anions to cations, so they compare only between sites with like neighbours, and to about 0.03 electron. A positive imbalance makes Vzz more positive, but uneven p orbitals, which aren't counted, often outweigh it.", "The gradient at Ir is less sure than the known error says.", "At Sr, Zn1, Zn2, Sn1, Sn2 and Sn3, a coarser mesh of k-points may change the gradient by up to a quarter, or by 0.04 × 10²¹ V/m² where it is small."]}, "run_times": {"this_property": ["r²SCAN single point with electric field gradients (10 atoms, 1,620 k-points): 2.6 min on 4 vCPUs (Intel Xeon).", "r²SCAN single point with electric field gradients on a coarser k-mesh as a check (10 atoms, 784 k-points): 96 s on 4 vCPUs (Intel Xeon).", "r²SCAN single point (10 atoms, 384 k-points): 53 s on 4 vCPUs (Intel Xeon).", "Together these used 20 vCPU-minutes."]}}